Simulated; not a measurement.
{"formula": "K3BiPu3S8", "space_group": "R-3m", "property": "relaxed structure and formation energy", "method": {"name": "r²SCAN+rVV10", "program": "dft", "known_error": "On compounds of Pa to Cm in our tests, with or without rVV10, it missed over 50 measured formation enthalpies by 0.07 to 0.08 eV per atom and 147 volumes by 2.2% on average."}, "notes": ["A learned potential took the relaxation's first steps, and DFT finished it. No distortion of lower symmetry was looked for, except any that an order of spins or orbitals brings, so the crystal may be unstable against one.", "The values with spin–orbit coupling rest on a further run, with no atom moved and the spins started along c. All the others leave it out. With Pa to Cm we haven't tested the coupling's effect on the formation energy against measurement, and it can differ much between functionals and between programs.", "The hull is built from a list of measured and predicted phases of these elements, in the same method. Most of those were relaxed by a learned potential and then loosely by DFT, which in a few left the potential's cell as it was.", "In our tests the cohesive energies of Th to Cm missed by up to 1 eV per atom.", "Without spin–orbit coupling, which lowers free atoms of Tl, Pb, Bi and Po, the cohesive energy is too high.", "The density takes Pu's mass number as 244.", "The states at the Fermi level are averaged over about 0.1 eV.", "A label such as S1 counts that element's sites, in the structure's order.", "Our list of phases has no other structure of this formula, so none was compared.", "A partly filled 5f shell has several states in r²SCAN, and a calculation can end in one that is up to 0.1 eV per atom above the lowest, with another gap and another ranking of the magnetic orders.", "The moments on plutonium are the spins alone, without the orbital moment, which opposes the spin and is usually as large or larger. The real moments on plutonium, and their order, may be quite different, or they may vanish. With five 5f electrons plutonium's real moment is about 1 μB at most, and with six it is zero, so a larger spin here doesn't mean a larger real moment.", "Plutonium has no stable isotope, so this crystal is radioactive.", "r²SCAN+rVV10 can give a metal moments that are too large, or that the real one lacks, and can choose the wrong order."], "caution": "Some of these results are doubtful; see the notes after them.", "values": {"formation_energy_eV_per_atom": -1.668, "energy_above_hull_meV_per_atom": 8, "cohesive_energy_eV_per_atom": 4.4, "band_gap_eV": 0.0, "states_at_fermi_level_per_eV_per_atom": 0.59, "unenhanced_sommerfeld_coefficient_mJ_per_K2_per_mol_of_atoms": 1.38, "density_g_per_cm3": 5.19, "volume_Å3_per_atom": 28.02, "magnetic_order": "ferromagnetic", "kind_of_order_is_decided_in_this_method": false, "net_moment_μB_per_formula_unit": 14.0, "formation_energy_with_spin_orbit_eV_per_atom": -1.641, "band_gap_with_spin_orbit_eV": 0.0, "states_at_fermi_level_with_spin_orbit_per_eV_per_atom": 0.73, "dimensions_of_bonding": 3, "is_polar": false, "nearest_neighbours_Å": {"Pu–S": 2.76, "Bi–S": 2.81, "K–S": 3.18}, "neighbours": {"K": "6 S (2 at 3.18 and 4 at 3.22 Å) [KS₆ octahedron, angles 79 to 101°]", "Bi": "6 S at 2.81 Å [BiS₆ octahedron, angles 85 to 95°]", "Pu": "6 S (4 at 2.76 and 2 at 2.79 Å) [PuS₆ octahedron, angles 85 to 95°]", "S1": "3 Pu at 2.79 Å and 3 K at 3.18 Å", "S2": "2 Pu at 2.76 Å, 1 Bi at 2.81 Å and 2 K at 3.22 Å"}, "lowest_mixture_of_other_formulas": [{"formula": "KPuS2", "space_group": "R-3m", "share_of_atoms": 0.48, "formation_energy_eV_per_atom": -1.972, "structure_is_by_analogy": true}, {"formula": "KBiS2", "space_group": "R-3m", "share_of_atoms": 0.267, "formation_energy_eV_per_atom": -0.952, "structure_is_from": "the Materials Project"}, {"formula": "Pu2S3", "space_group": "Pnma", "share_of_atoms": 0.133, "formation_energy_eV_per_atom": -2.157, "structure_is_by_analogy": true}, {"formula": "KPu2S6", "space_group": "Immm", "share_of_atoms": 0.12, "formation_energy_eV_per_atom": -1.563, "structure_is_by_analogy": true}], "energy_above_that_mixture_meV_per_atom": 8}, "structure": {"cell": {"a": 8.174, "c": 21.794}, "sites": [["K", "9d", 0.5, 0, 0.5], ["Bi", "3a", 0, 0, 0], ["Pu", "9e", 0.5, 0, 0], ["S", "6c", 0, 0, 0.2648], ["S", "18h", 0.1639, 0.8361, 0.5994]], "relaxed_in": "r²SCAN+rVV10", "before_relaxation": {"source": "a calculated one from the Alexandria database", "space_group": "R-3m", "cell": {"a": 8.173, "c": 22.173}, "sites": [["K", "9d", 0.5, 0, 0.5], ["Bi", "3a", 0, 0, 0], ["Pu", "9e", 0.5, 0, 0], ["S", "6c", 0, 0, 0.2674], ["S", "18h", 0.1618, 0.8382, 0.6006]]}}, "notes_on_the_results": {"notes": ["Through its 6 S, Bi shares edges with 6 Pu. Through its 6 S, Pu shares edges with 2 Bi and 4 Pu. That count leaves out K.", "The formation energy is relative to bcc K, rhombohedral Bi, distorted δ-Pu (not its usual form, antiferromagnetic in r²SCAN+rVV10, unlike the real metal) and orthorhombic S₈.", "The magnetic order is undecided, since the lowest states are too close to rank with confidence.", "Any gap is under 0.05 eV. Its Fermi level lies less than 0.1 eV below a gap of about 0.4 eV, with 1 hole between them for every 15 atoms. r²SCAN puts the filled 5f levels of plutonium too high and the empty ones too low, which can close a gap, and then makes its magnetic order unreliable."]}, "run_times": {"relaxation_and_ground_state": ["The learned potential PET-OMat, first guess at the structure, which DFT may not use (15 atoms): 15 s on 4 vCPUs (AMD EPYC).", "r²SCAN+rVV10 single point (15 atoms, 3×3×3 k-mesh, spin-polarised): 2.6 min on 4 vCPUs (Intel Xeon).", "r²SCAN+rVV10 single point, 11 runs (spin-polarised): from 38 s (15 atoms, 5×5×5 k-mesh, light settings) to 6.2 min (60 atoms, 64 k-points, light settings) on 16 vCPUs, summing to 22 min.", "r²SCAN+rVV10 relaxation (15 atoms, 100 k-points, spin-polarised, 7 steps): 3.9 min on 16 vCPUs (Intel Xeon).", "r²SCAN+rVV10 single point with band energies, 2 runs (15 atoms, 6×6×6 k-mesh, spin-polarised): 90 s (bands at 18 k-points) and 2.2 min (bands at 65 k-points) on 16 vCPUs (Intel Xeon).", "r²SCAN+rVV10 single point with density of states (15 atoms, 4×4×4 k-mesh, 8×8×8 k-mesh for the density of states, spin-polarised): 30 s on 16 vCPUs (AMD EPYC).", "r²SCAN+rVV10+SOC single point with density of states (15 atoms, 4×4×4 k-mesh, 8×8×8 k-mesh for the density of states): 8.1 min on 16 vCPUs (Intel Xeon).", "Together these used 10 vCPU-hours."]}}